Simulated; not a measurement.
{"formula": "MgPd4In3", "space_group": "I4/mmm", "property": "plasma frequency and Fermi velocity", "method": {"name": "r²SCAN", "program": "The DFT code and BoltzTraP2 26.3.1", "known_error": "In our tests on 28 metals, its plasma frequencies missed the measured ones by 13% in the median and were mostly too high, most of all in the magnets Fe and FeSn, at 1.7 and 2.6 times the measured."}, "notes": ["BoltzTraP2 interpolated the bands from 851 irreducible k-points. The sums over the Fermi surface are at 300 K, without spin–orbit coupling. The plasma frequency is Drude's, unscreened. All electrons are taken to have one mean free path λ, which isn't calculated. Correlations that make electrons heavier are left out."], "values": {"plasma_frequency_eV": 7.41, "rms_fermi_velocity_1e5_m_per_s": 10.4, "resistivity_times_mean_free_path_1e-16_ohm_m2": 9.51, "lowest_plasma_frequency_eV": 7.2, "highest_plasma_frequency_eV": 7.51, "resistivity_times_mean_free_path_along_best_axis_1e-16_ohm_m2": 9.25, "resistivity_times_mean_free_path_along_worst_axis_1e-16_ohm_m2": 10.1}, "structure": {"cell": {"a": 4.591, "c": 12.94}, "sites": [["Mg", "2a", 0, 0, 0], ["Pd", "8g", 0, 0.5, 0.1248], ["In", "2b", 0, 0, 0.5], ["In", "4e", 0, 0, 0.2482]], "relaxed_in": "r²SCAN", "starting_structure": "a calculated one from the Alexandria database"}, "ground_state": {"method": "r²SCAN", "program": "dft", "energy_above_hull_meV_per_atom": 2, "magnetic_order": "none"}, "notes_on_the_results": {"notes": ["The plasma frequency is 7.51 eV in the ab plane and 7.20 along c, with a root mean square of 7.41. On their own k-mesh, these sums have 0.33 states per eV and atom at the Fermi level.", "The resistivity times λ is 9.25 × 10⁻¹⁶ Ω m² in the ab plane and 10.1 along c, with a harmonic mean of 9.51."]}, "run_times": {"this_property": ["r²SCAN single point with band energies, 2 runs (8 atoms, 400 k-points): 16 s (bands at 65 k-points) and 22 s (bands at 153 k-points) on 4 vCPUs (AMD EPYC).", "r²SCAN single point with band energies, 5 runs (8 atoms, 400 k-points): from 13 s (bands at 320 k-points) to 17 s (bands at 851 k-points) on 16 vCPUs (AMD EPYC), summing to 74 s.", "BoltzTraP2, band interpolation and Boltzmann transport, 4 runs (8 atoms, 5 bands): from 11 s (338 irreducible k-points) to 15 s (851 irreducible k-points) on 4 vCPUs (AMD EPYC), summing to 54 s.", "Together these used 26 vCPU-minutes."]}}